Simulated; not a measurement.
{"formula": "RbMoF6", "space_group": "Immm", "property": "Bader charges", "method": {"name": "r²SCAN+U (U = 2.7 eV on Mo), with Bader's analysis of the density", "program": "our DFT code", "known_error": "In our tests on over 100 crystals, our DFT code's and VASP's mean charges of an element differed by 0.01 e in the median, and by about 0.3 e at most, in perchlorates, where our DFT code's match a calculation with all the electrons."}, "notes": ["A Bader charge is not an oxidation state: in a salt it's usually smaller, and in an alloy it also counts how the atoms share the space.", "Our own script averages the atoms' charges, and gives any maximum of the density on a bond between two like atoms of a non-metal or metalloid to those atoms.", "The remaining notes are on the crystal's structure and ground state.", "The gap in r²SCAN+U may be too narrow, but a U on Mo or W can also open a gap in a crystal that is really a metal.", "r²SCAN+U can choose the wrong magnetic order, or give one to a crystal that really has none.", "A U can give moments to a compound with one d electron that really has none, as it does the metal SrVO₃, and VO₂, whose ions really pair.", "With a U, an order of the d orbitals can distort a crystal far more than it really does."], "caution": "The crystal's structure or ground state is in some doubt; see the notes after the results.", "values": {"mean_charges_e": {"Rb": 0.95, "Mo": 3.01, "F": -0.66}, "mean_basin_volumes_Å3": {"Rb": 27.2, "Mo": 8.9, "F": 16.8}}, "structure": {"cell": {"a": 6.537, "b": 6.775, "c": 9.372}, "sites": [["Rb", "2a", 0, 0, 0], ["Mo", "2c", 0.5, 0.5, 0], ["F", "4i", 0, 0, 0.2964], ["F", "8n", 0.3016, 0.299, 0]], "relaxed_in": "r²SCAN+U (U = 2.7 eV on Mo)", "starting_structure": "a guess, made by putting other elements into another crystal's structure, and relaxing or resizing it with learned potentials"}, "ground_state": {"method": "r²SCAN+U", "program": "our DFT code", "energy_above_hull_meV_per_atom": 33, "magnetic_order": "ferromagnetic", "kind_of_order_is_decided_in_this_method": false}, "notes_on_the_results": {"notes": ["The basins leave out 34% of the cell, where the density is under 0.001 electrons per bohr³.", "The remaining notes are on the crystal's structure and ground state.", "The crystal's relaxation began in space group Fm-3m with 8 atoms in the primitive cell, and didn't keep that symmetry.", "The crystal lies 33 meV per atom above another structure of this formula, one built by analogy with a form of RbCrF₆, in space group P-1.", "The magnetic order is undecided, since the lowest states are too close to rank with confidence."]}, "run_times": {"this_property": ["Our DFT code, r²SCAN+U single point with Bader charges (8 atoms, 192 k-points, spin-polarised): 35 s on 4 vCPUs (Intel Xeon)."]}}